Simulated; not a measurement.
{"material": "amorphous SiO₂/largely crystalline HfO₂ with an oxide layer of 75% Al and 25% Lu", "family": "dipole layers between amorphous silica and largely crystalline hafnia", "design": {"dopant": "Al", "codopant": "Lu", "share": 25}, "added_cations_1e14_per_cm2": {"Al": 5.44, "Lu": 1.81}, "method": "Learned potentials made this structure. NEP89 quenched the two films, and PET-MAD relaxed them, and then, with every mass set to 25 u, melted the middle of the stack at 5000 K, held it at 3200 K for 4.5 ps, cooled it to 1400 K in 9 ps and then to 100 K, and relaxed it. r²SCAN at 500 eV (PAW, Γ point, dipole correction) then relaxed it for up to 12 steps, towards 0.12 eV/Å. Atoms tagged 0 stayed where the potentials put them, and those tagged 2 moved as one body. The undoped stacks' and crystalline oxides' values were calculated beforehand in the DFT code, with the same PAW files. A threshold shift is the vacuum step of a blank, which is the same stack with a layer of HfO₂, less this stack's.", "check_against_measurements": "This method missed its check: for six elements, differences between mean shifts were 0.32 V off, where 0.25 was allowed and predicting no change gives 0.44. That supports a large change's direction, and not its size. The other quantities are unchecked. Measured with Al alone, in other stacks: +40 mV for each 10¹⁴/cm² (Suarez-Segovia et al., IEEE Electron Device Letters), and +0.12 V for 0.56 nm of its oxide (Zheng et al., IEEE Transactions on Electron Devices, 2022). No measured shift was compared for Lu.", "limits": "There is no silicon channel, gate metal or fixed charge, and the layer was put at the interface by hand. The potentials have no explicit long-range electrostatics. PET-MAD's energies favour large dipoles more than r²SCAN's do, so it probably exaggerates differences between layers. The slab's free faces can set its gap. The melt's height is fixed by an assumed volume for each oxide, which the added thickness mostly repeats.", "note": "This is one small glass. Its step scatters from glass to glass by 0.6 to 1.2 V, depending on the layer, so only the mean of many is a prediction. A state's shares are as the DFT code divides it among the atoms, and another division would give other shares.", "zero_of_the_shifts": "The blank only adds HfO₂ to HfO₂, which should shift nothing, yet its vacuum step lies 0.26 ± 0.05 V from that of the stack with no layer, for an unknown cause. So the zero of these shifts is unsure by about that much, and those from the blank were mostly more negative than the measured ones. This layer's mean shift is negative from the blank and positive from the stack with no layer, so the calculation doesn't show which way it moves a threshold.", "threshold_shift_of_all_cells_V": {"mean": -0.041, "standard_error": 0.077, "cells": 127, "mean_from_the_stack_with_no_layer": 0.223}, "r2SCAN": {"vacuum_step_hafnia_less_silica_eV": -0.894, "slab_gap_eV": 3.744, "highest_filled_state_shares": {"O": 0.95, "Si": 0.0, "Hf": 0.05, "Al": 0.0, "Lu": 0.0}, "lowest_empty_state_shares": {"O": 0.39, "Si": 0.0, "Hf": 0.61, "Al": 0.0, "Lu": 0.0}, "threshold_shift_V": -0.714, "largest_force_left_eV_per_angstrom": 0.107, "dopants": {"Al": {"effective_coordination_number": 4.26, "oxygen_bond_angstrom": 1.814, "share_of_its_oxygens_on_Si": 0.36, "share_of_its_oxygens_on_Hf": 0.59}, "Lu": {"effective_coordination_number": 4.96, "oxygen_bond_angstrom": 2.206, "share_of_its_oxygens_on_Si": 0.58, "share_of_its_oxygens_on_Hf": 0.42}}, "Si_O_Si_bridges": 41, "oxygens_on_one_Si": 14, "O_O_bonds": 0}, "structure_from_the_learned_potentials": {"cell_angstrom": [10.5, 10.5, 28.0], "elements": "O O O Si O Si O Si O O O Si Si O Si O Si O O Si O O O Si Si O O O Si Si O Si O Si O Si O Si O Si O O Si O Si O O O O Si O O O O O O O O O O Si O Si O Si O O O O O Si O Hf Hf O Hf O O O O O O Hf O Hf Hf O Hf O Hf O O O O O Hf Hf Hf O O Hf O Hf O O O O Hf Hf O O O Hf O O O Hf O O Hf O O O Hf O O O O O O Hf O Hf O O O Hf O O Hf O O Hf O O O O Al Lu O O Al Al Lu Al Al O Al O O O O O O", "tags": "11101001101000111110100100000011100101010110010010110101001111001000111022211212212212111122111211121212112121212212112221222121211121221212122111111111111111111111", "positions_angstrom": [[2.834, 5.553, 9.678], [4.007, 9.652, 11.835], [4.63, 0.525, 9.722], [3.048, 6.274, 8.263], [5.577, 5.509, 9.104], [3.704, 4.766, 5.798], [3.866, 1.414, 7.308], [4.834, 0.509, 11.369], [9.073, 0.557, 12.097], [5.513, 8.206, 5.183], [4.891, 2.508, 14.96], [8.765, 9.824, 6.116], [5.03, 0.634, 8.125], [2.208, 0.648, 5.359], [2.508, 9.11, 11.447], [6.37, 0.566, 11.786], [5.622, 7.078, 8.792], [6.4, 7.792, 10.008], [8.382, 1.519, 9.662], [8.962, 6.721, 6.307], [4.27, 7.682, 16.06], [8.94, 5.704, 7.586], [10.147, 10.12, 5.271], [2.53, 6.425, 12.532], [7.987, 1.631, 8.102], [7.657, 6.452, 5.336], [0.04, 3.918, 8.744], [5.44, 9.821, 7.233], [5.764, 9.775, 5.626], [8.961, 4.293, 8.383], [1.487, 9.369, 12.693], [6.863, 7.159, 11.482], [1.196, 1.476, 8.617], [3.611, 1.467, 5.708], [2.461, 5.691, 5.195], [7.121, 5.906, 15.514], [8.666, 0.412, 7.305], [3.884, 1.552, 14.054], [1.766, 6.825, 7.441], [1.066, 10.365, 8.898], [6.324, 6.992, 7.38], [7.805, 4.276, 9.611], [3.359, 4.334, 10.616], [6.371, 1.542, 8.175], [6.106, 6.777, 5.775], [4.37, 0.161, 14.865], [8.414, 3.063, 7.453], [5.112, 5.533, 5.372], [2.115, 9.724, 9.974], [1.471, 6.856, 5.832], [6.086, 7.855, 12.653], [10.163, 10.137, 9.715], [4.819, 0.511, 5.031], [0.924, 6.633, 13.002], [8.879, 8.308, 6.712], [4.908, 3.732, 10.568], [3.632, 4.993, 7.418], [3.628, 3.132, 5.385], [2.696, 7.501, 11.332], [0.095, 2.062, 10.816], [9.491, 0.822, 10.575], [6.521, 5.536, 11.527], [1.202, 9.896, 5.778], [1.726, 8.403, 5.298], [6.291, 4.629, 10.217], [1.096, 9.805, 7.382], [4.09, 7.516, 8.461], [7.354, 10.024, 5.299], [2.357, 2.029, 14.286], [2.313, 3.164, 10.223], [0.914, 2.764, 9.552], [10.402, 6.494, 5.565], [4.125, 9.446, 22.535], [9.382, 9.441, 22.547], [5.272, 0.693, 22.969], [0.66, 7.737, 17.423], [2.329, 4.189, 19.193], [0.346, 2.441, 21.15], [9.777, 4.368, 12.273], [5.598, 5.945, 21.15], [5.268, 4.196, 22.964], [4.725, 5.614, 17.809], [4.121, 5.942, 22.534], [8.128, 2.441, 20.964], [2.971, 9.534, 18.846], [1.463, 0.693, 21.432], [7.241, 1.999, 16.716], [8.362, 9.217, 15.518], [9.584, 0.423, 15.696], [8.359, 5.587, 18.931], [0.349, 9.442, 21.152], [8.123, 5.944, 20.963], [9.35, 9.008, 17.369], [9.434, 4.017, 19.214], [4.537, 2.86, 17.382], [1.458, 7.692, 21.428], [5.466, 1.097, 16.604], [2.997, 2.376, 18.668], [7.064, 7.714, 19.192], [2.832, 0.698, 22.908], [0.201, 0.735, 17.518], [0.025, 7.687, 22.962], [3.122, 6.048, 18.86], [5.268, 7.693, 22.966], [7.068, 10.13, 14.326], [6.864, 0.764, 19.327], [8.086, 0.693, 22.926], [5.693, 7.354, 17.49], [4.123, 2.442, 22.537], [2.907, 4.553, 15.54], [2.871, 5.939, 20.946], [9.39, 0.581, 18.996], [1.459, 4.191, 21.43], [2.877, 9.454, 20.947], [4.171, 0.487, 18.138], [5.603, 9.446, 21.155], [8.188, 2.48, 18.813], [7.346, 5.887, 17.141], [2.828, 4.194, 22.903], [9.38, 2.438, 22.547], [0.343, 5.94, 21.147], [9.873, 6.561, 18.194], [8.083, 7.693, 22.92], [6.713, 4.193, 21.446], [0.025, 4.19, 22.965], [9.59, 2.432, 17.282], [2.876, 2.44, 20.946], [1.743, 0.787, 19.302], [2.829, 7.695, 22.898], [6.902, 4.061, 19.327], [7.905, 9.621, 18.807], [8.474, 7.162, 11.662], [9.377, 5.939, 22.546], [6.657, 9.631, 17.095], [8.082, 4.192, 22.92], [8.132, 9.45, 20.964], [9.398, 6.076, 13.007], [0.029, 0.69, 22.967], [1.706, 7.755, 19.283], [6.718, 0.694, 21.45], [0.011, 3.122, 15.0], [5.602, 2.443, 21.156], [6.713, 7.694, 21.447], [2.097, 6.302, 17.205], [8.247, 2.125, 13.967], [2.967, 4.927, 12.096], [6.852, 7.568, 15.446], [1.705, 3.13, 15.524], [5.112, 8.614, 14.261], [1.764, 2.184, 17.071], [9.547, 8.216, 14.228], [2.864, 6.599, 15.579], [7.55, 0.744, 13.051], [10.15, 2.536, 13.037], [8.875, 2.145, 15.674], [4.594, 4.033, 15.977], [4.269, 7.969, 18.821], [0.776, 8.278, 13.879], [5.762, 5.11, 15.259], [8.358, 5.515, 14.597], [3.355, 6.915, 13.832], [4.116, 1.571, 12.428], [1.39, 7.733, 15.418], [1.563, 9.615, 17.398]]}, "structure_after_r2SCAN": {"cell_angstrom": [10.5, 10.5, 28.0], "elements": "O O O Si O Si O Si O O O Si Si O Si O Si O O Si O O O Si Si O O O Si Si O Si O Si O Si O Si O Si O O Si O Si O O O O Si O O O O O O O O O O Si O Si O Si O O O O O Si O Hf Hf O Hf O O O O O O Hf O Hf Hf O Hf O Hf O O O O O Hf Hf Hf O O Hf O Hf O O O O Hf Hf O O O Hf O O O Hf O O Hf O O O Hf O O O O O O Hf O Hf O O O Hf O O Hf O O Hf O O O O Al Lu O O Al Al Lu Al Al O Al O O O O O O", "tags": "11101001101000111110100100000011100101010110010010110101001111001000111022211212212212111122111211121212112121212212112221222121211121221212122111111111111111111111", "positions_angstrom": [[2.815, 5.562, 9.668], [4.11, 9.77, 11.822], [4.614, 0.583, 9.694], [3.048, 6.274, 8.263], [5.578, 5.555, 9.124], [3.704, 4.766, 5.798], [3.866, 1.414, 7.308], [4.851, 0.678, 11.312], [9.107, 0.617, 12.065], [5.513, 8.206, 5.183], [4.844, 2.791, 14.775], [8.765, 9.824, 6.116], [5.03, 0.634, 8.125], [2.208, 0.648, 5.359], [2.627, 9.226, 11.329], [6.382, 0.852, 11.683], [5.622, 7.112, 8.779], [6.432, 7.887, 9.922], [8.445, 1.536, 9.641], [8.962, 6.721, 6.307], [4.295, 7.987, 15.829], [8.94, 5.704, 7.586], [10.147, 10.12, 5.271], [2.604, 6.568, 12.386], [7.987, 1.631, 8.102], [7.657, 6.452, 5.336], [0.04, 3.918, 8.744], [5.44, 9.821, 7.233], [5.764, 9.775, 5.626], [8.961, 4.293, 8.383], [1.552, 9.524, 12.501], [6.982, 7.29, 11.37], [1.218, 1.526, 8.536], [3.611, 1.467, 5.708], [2.461, 5.691, 5.195], [7.17, 6.14, 15.239], [8.666, 0.412, 7.305], [3.837, 1.819, 13.9], [1.766, 6.825, 7.441], [1.117, 10.425, 8.862], [6.324, 6.992, 7.38], [7.806, 4.29, 9.612], [3.386, 4.366, 10.611], [6.371, 1.542, 8.175], [6.106, 6.777, 5.775], [4.33, 0.431, 14.686], [8.414, 3.063, 7.453], [5.112, 5.533, 5.372], [2.25, 9.845, 9.868], [1.471, 6.856, 5.832], [6.315, 8.083, 12.542], [10.246, 10.149, 9.714], [4.819, 0.511, 5.031], [0.999, 6.804, 12.812], [8.879, 8.308, 6.712], [4.95, 3.805, 10.612], [3.632, 4.993, 7.418], [3.628, 3.132, 5.385], [2.821, 7.623, 11.171], [0.185, 2.05, 10.767], [9.552, 0.835, 10.552], [6.59, 5.676, 11.497], [1.202, 9.896, 5.778], [1.726, 8.403, 5.298], [6.321, 4.702, 10.239], [1.096, 9.805, 7.382], [4.09, 7.516, 8.461], [7.354, 10.024, 5.299], [2.297, 2.315, 14.06], [2.369, 3.18, 10.181], [0.964, 2.791, 9.51], [10.402, 6.494, 5.565], [4.168, 9.693, 22.243], [9.425, 9.688, 22.255], [5.315, 0.94, 22.677], [0.687, 7.991, 17.145], [2.381, 4.428, 18.904], [0.389, 2.688, 20.858], [9.963, 4.485, 12.026], [5.64, 6.192, 20.858], [5.311, 4.443, 22.672], [4.702, 5.806, 17.403], [4.164, 6.19, 22.242], [8.171, 2.688, 20.672], [3.012, 9.76, 18.555], [1.506, 0.94, 21.14], [7.287, 2.285, 16.462], [8.396, 9.469, 15.266], [9.613, 0.702, 15.419], [8.403, 5.835, 18.651], [0.392, 9.69, 20.86], [8.166, 6.192, 20.671], [9.379, 9.26, 17.079], [9.484, 4.279, 18.933], [4.619, 3.106, 17.196], [1.501, 7.939, 21.136], [5.514, 1.347, 16.361], [3.053, 2.608, 18.409], [7.092, 7.958, 18.898], [2.875, 0.945, 22.615], [0.257, 0.989, 17.257], [0.068, 7.934, 22.67], [3.153, 6.284, 18.57], [5.31, 7.94, 22.673], [7.023, 10.455, 14.202], [6.902, 1.017, 19.036], [8.129, 0.94, 22.633], [5.743, 7.578, 17.214], [4.165, 2.69, 22.244], [2.955, 4.83, 15.328], [2.914, 6.186, 20.653], [9.439, 0.819, 18.725], [1.502, 4.438, 21.137], [2.92, 9.701, 20.655], [4.209, 0.705, 17.852], [5.646, 9.693, 20.863], [8.237, 2.735, 18.542], [7.372, 6.086, 16.869], [2.871, 4.441, 22.611], [9.423, 2.686, 22.254], [0.386, 6.187, 20.854], [9.891, 6.843, 17.932], [8.126, 7.941, 22.628], [6.756, 4.441, 21.154], [0.068, 4.437, 22.672], [9.657, 2.675, 17.043], [2.918, 2.688, 20.654], [1.788, 1.013, 19.016], [2.872, 7.942, 22.605], [6.943, 4.309, 19.034], [7.944, 9.873, 18.526], [8.604, 7.234, 11.405], [9.42, 6.186, 22.254], [6.695, 9.885, 16.842], [8.125, 4.439, 22.628], [8.175, 9.698, 20.672], [9.516, 6.165, 12.766], [0.072, 0.937, 22.675], [1.739, 8.004, 18.993], [6.76, 0.941, 21.157], [0.044, 3.484, 14.829], [5.645, 2.69, 20.864], [6.755, 7.941, 21.155], [2.104, 6.539, 16.952], [8.31, 2.418, 13.746], [2.972, 5.02, 12.057], [6.909, 7.808, 15.228], [1.736, 3.455, 15.333], [5.134, 8.886, 14.018], [1.824, 2.439, 16.82], [9.564, 8.447, 13.988], [2.923, 6.847, 15.364], [7.579, 1.022, 12.924], [10.311, 2.676, 12.924], [8.89, 2.428, 15.461], [4.651, 4.366, 15.854], [4.31, 8.159, 18.552], [0.777, 8.465, 13.653], [5.815, 5.347, 14.963], [8.427, 5.734, 14.35], [3.453, 7.12, 13.635], [4.044, 1.742, 12.272], [1.435, 7.953, 15.166], [1.603, 9.859, 17.109]]}, "run_times": ["melt and quench of 2 cells with the learned potential PET-MAD, 64 runs (164 atoms): 2,126 to 6,002 s each on 4 vCPUs (AMD EPYC, Intel Xeon).", "r²SCAN relaxation, 128 runs (164 atoms): 113 to 1,000 s each on 16 vCPUs (AMD EPYC, Intel Xeon).", "HSE06 single point, 4 runs (164 atoms): 379 to 558 s each on 16 vCPUs (AMD EPYC)."]}